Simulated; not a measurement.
{"formula": "Fr4IBr3", "space_group": "Cmmm", "property": "electric field gradients and quadrupole couplings", "method": {"name": "r²SCAN+rVV10", "program": "dft", "known_error": "In our tests on 74 crystals, 83 quadrupole couplings of various elements lay typically 10% from the measured ones, and within 25% four times in five, though small ones can be far off."}, "notes": ["The gradients are for atoms at rest. Vzz is the tensor's principal value of largest size. A coupling is the size of eQVzz/h, for the isotope's tabulated quadrupole moment Q (Stone, IAEA, INDC(NDS)-0833, 2021). A site's number counts its element's sites in the structure's order.", "Spin–orbit coupling is left out, which can move the gradients at and beside I. In our tests it moved some heavy elements' by next to nothing, and Bi's in Bi₂Se₃ by over half.", "We haven't compared a gradient at Fr1 and Fr2 with measurement, so the known error doesn't cover it.", "The remaining notes are on the crystal's structure and ground state.", "Nearly all the compounds of Fr from which the hull is built are copies of like elements' compounds, so a missing competing phase is likelier than usual.", "The gap of a halide in r²SCAN+rVV10 is typically 25 to 35% too narrow, by our tests.", "With spin–orbit coupling a gap in r²SCAN+rVV10 is usually too narrow, so it needn't be nearer the real one than the gap without."], "caution": "Some of these results are doubtful; see the notes after them.", "structure": {"cell": {"a": 10.584, "b": 14.973, "c": 5.294}, "sites": [["Fr", "4g", 0.2376, 0, 0], ["Fr", "4j", 0, 0.2441, 0.5], ["I", "2c", 0.5, 0, 0.5], ["Br", "2d", 0, 0, 0.5], ["Br", "4e", 0.25, 0.25, 0]], "relaxed_in": "r²SCAN+rVV10", "starting_structure": "a guess, made by putting other elements into another crystal's structure, with its cell estimated from like compounds, by learned potentials and a fit to DFT's volumes"}, "values": {"sites": {"Fr1": {"Vzz_1e21_V_per_m2": 2.01, "asymmetry": 0.44}, "Fr2": {"Vzz_1e21_V_per_m2": -1.95, "asymmetry": 0.08}, "I": {"Vzz_1e21_V_per_m2": 0.7, "asymmetry": 0.85, "isotope": "127I", "quadrupole_coupling_size_MHz": 11.6, "highest_NQR_line_MHz": 3.15}, "Br1": {"Vzz_1e21_V_per_m2": -0.33, "asymmetry": 0.95, "Vzz_axis": "along a", "isotope": "79Br", "quadrupole_coupling_size_MHz": 2.5, "highest_NQR_line_MHz": 1.43}, "Br2": {"Vzz_1e21_V_per_m2": 0.59, "asymmetry": 0.94, "Vzz_axis": "at 42° to its shortest bond (to Fr)", "isotope": "79Br", "quadrupole_coupling_size_MHz": 4.44, "highest_NQR_line_MHz": 2.52}}}, "ground_state": {"method": "r²SCAN+rVV10", "program": "dft", "energy_above_hull_meV_per_atom": 61, "magnetic_order": "none"}, "notes_on_the_results": {"notes": ["By Löwdin's projections, Br1's p orbital along the axis of Vzz holds 1.93 electrons, and the two across it 1.93 each on average; Br2's p orbital along the axis of Vzz holds 1.93 electrons, and the two across it 1.93 each on average. These counts move charge from anions to cations, so they compare only between sites with like neighbours, and to about 0.03 electron. In our tests an imbalance of under 0.2 electron followed the gradient poorly.", "Where the asymmetry is near 1, Vzz's sign and axis say little."]}, "run_times": {"this_property": ["r²SCAN+rVV10 single point with electric field gradients (8 atoms, 96 k-points): 35 s on 4 vCPUs (Intel Xeon).", "r²SCAN+rVV10 single point (8 atoms, 96 k-points): 36 s on 4 vCPUs (Intel Xeon).", "Together these used 4.7 vCPU-minutes."]}}